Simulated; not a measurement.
{"title": "Ga in place of Ge, by its depth in Ge(111)-2×2 with adatoms", "sort": "surface segregation", "process": "epitaxy on Ge from the vapour, or its doping, pretreatment or contamination", "equation": "Ga (deep) + Ge (shallow) → Ga (shallow) + Ge (deep)", "surface": "Ge(111)-2×2 with adatoms: one adatom over a second-layer atom (the T4 site) and one rest atom in each 2×2 unit, as a model of the clean face's larger reconstruction. It is clean.", "series": [{"series": "surface segregation, as the dopant changes (crystal: Ge; face: (111)-2×2 with adatoms; cover: none)", "what_changes": "the dopant", "here": "Ga"}, {"series": "surface segregation, as the crystal changes (dopant: Ga; face: (111)-2×2 with adatoms; cover: none)", "what_changes": "the crystal", "here": "Ge"}, {"series": "surface segregation, as the face changes (dopant: Ga; crystal: Ge; cover: none)", "what_changes": "the face", "here": "(111)-2×2 with adatoms"}], "method": {"slab": "The slab has 10 atomic layers, and was built at the bulk's r²SCAN+rVV10 lattice constants. Its lowest two layers are held, as is the underside's ending of H. The top's reconstruction and cover were chosen, and weren't tested against others. The dopant was relaxed from the lattice's sites. No other form, such as an interstitial, was searched for. For this record DFT relaxed all but the 36 held atoms of the slab's 135 (GaGe₁₂₂H₁₂), in a periodic cell of 13.86 by 13.86 Å at 60° (1.66 nm²) that is 30 Å high.", "dft": "Plane-wave PAW DFT in our DFT code, with a cutoff of 510 eV (around which the plane waves fade out), a 2×2 mesh of k-points shifted from Γ by 0.5 and 0.5 of a step, Gaussian smearing of 0.02 eV and a dipole correction. Structures were converged on r²SCAN+rVV10's own forces, to 0.03 eV/Å unless a doubt says otherwise, by our optimiser, in which a learned potential only chooses the next point. Each energy is then a single point with a search for lower electronic states, magnetic ones included. The values in HSE06-D3(BJ), rev-vdW-DF2 and RPBE are such single points on r²SCAN+rVV10's structures, and not those methods' own minima or saddles. RPBE has no dispersion term, so can put a state that dispersion binds, as it does a large adsorbed molecule, far too high.", "search": "Each slab was relaxed by DFT from the built lattice, with no search for rebuilt forms, so a lower form may exist.", "warnings": "The optimiser's points go through the program's interface for dynamics, which can warn of a trajectory's energy whenever the search jumps to an unrelated structure. A real change of electronic state at a given structure shows against its single point, and is then listed as a doubt."}, "known_errors": ["This sort of step missed our check against measurements. Against 6 measured segregation enthalpies on Si(001) and Ge(001), r²SCAN+rVV10 was off by 0.29 eV on average (53% of their mean size), and too low in 4. On the same structures the error was 0.30 eV (53%) in HSE06-D3(BJ), 0.26 eV (47%) in rev-vdW-DF2, 0.28 eV (51%) in RPBE. Of 9 differences over 0.3 eV between those cases, r²SCAN+rVV10 had the right sign in 8, and was off by 0.39 eV (72%) on average. The references are all one laboratory's, from growth that may not have reached equilibrium, and no compound was checked.", "On our structures, mostly of non-metals, VASP's single points repeated 133 of r²SCAN+rVV10's barriers to 0.008 eV on average (1% of their mean size), and 159 reaction energies to 0.012 eV (1%). A finer k-mesh moved such values by under 0.01 eV on average (under 1%), and by 0.17 eV at most.", "Segregation energies can depend more on the k-mesh than that average, where the dopant gives a carrier. A dopant can also give its carrier to the surface's own states, and its energy then needn't have levelled off by the deep reference's layer.", "Energies are electronic ones, extrapolated to no smearing, with no zero-point, thermal or entropy terms and no spin–orbit coupling. They hold for this slab and coverage, and the slab's size wasn't varied for this case."], "doubts": ["Some of these results are doubtful; see the notes after them."], "values": [{"quantity": "segregation energy to an adatom's place", "definition": "The neutral slab's energy with the Ga atom there, less that with it in the sixth atomic layer, so it's negative where the shallower site is favoured. There is one Ga atom to 166 Å² of the face, so neither state is the dilute bulk's. Where a layer has several such sites, the lowest counts. A state whose carrier was spread out was also relaxed from the structure and moments of one in which it's trapped.", "eV": {"r²SCAN+rVV10": -0.15, "HSE06-D3(BJ)": -0.23, "rev-vdW-DF2": -0.15, "RPBE": -0.2}, "agreement": "The slab's 3 methods with dispersion agree on the sign, and span 0.08 eV, or 53% of r²SCAN+rVV10's value. RPBE, without dispersion, has the same sign as r²SCAN+rVV10."}, {"quantity": "segregation energy to the top atomic layer (a site that bears an adatom)", "definition": "As for the value before, at this site.", "eV": {"r²SCAN+rVV10": -0.02, "HSE06-D3(BJ)": -0.13, "rev-vdW-DF2": 0.04, "RPBE": 0.01}, "agreement": "The slab's 3 methods with dispersion disagree on the sign, and span 0.17 eV."}, {"quantity": "segregation energy to the top atomic layer (a threefold site)", "definition": "As for the value before, at this site.", "eV": {"r²SCAN+rVV10": -0.04, "HSE06-D3(BJ)": -0.28, "rev-vdW-DF2": 0.27, "RPBE": 0.23}, "agreement": "The slab's 3 methods with dispersion disagree on the sign, and span 0.55 eV. RPBE, without dispersion, has the opposite sign to r²SCAN+rVV10."}, {"quantity": "segregation energy to the second atomic layer", "definition": "As for the value before, at this site.", "eV": {"r²SCAN+rVV10": 0.04, "HSE06-D3(BJ)": -0.15, "rev-vdW-DF2": 0.41, "RPBE": 0.41}, "agreement": "The slab's 3 methods with dispersion disagree on the sign, and span 0.56 eV. RPBE, without dispersion, has the same sign as r²SCAN+rVV10."}, {"quantity": "segregation energy to the third atomic layer", "definition": "As for the value before, at this site.", "eV": {"r²SCAN+rVV10": -0.16, "HSE06-D3(BJ)": -0.2, "rev-vdW-DF2": -0.14, "RPBE": -0.14}, "agreement": "The slab's 3 methods with dispersion agree on the sign, and span 0.06 eV, or 38% of r²SCAN+rVV10's value. RPBE, without dispersion, has the same sign as r²SCAN+rVV10."}], "notes": ["In HSE06-D3(BJ) the total moment of 4 of the states doesn't fit the number of electrons, since levels are partly filled over the k-points. A state with a gap may lie lower in that method."], "states": {"about": "All of these are r²SCAN+rVV10's, unless a key names another method. An atom's number is its place in the cell, and a bonded neighbour is any atom within about 1.3 times the sum of the covalent radii, which at a saddle can be a mere contact. Bader's charges are left out where their basins were doubtful, and on a slab with covalent bonds between like atoms, where their signs can mislead. Löwdin's are on another scale, and are too positive by the electrons that their orbitals miss, as their mean shows. Atoms' moments are Hirshfeld's. A slab's gap and edges are those of the whole thin slab at its k-points, surface states and underside included, so they aren't the material's own. Those points omit Γ, so they can overstate even the slab's gap, and serve only to compare states. The dipole is the whole cell's, and is positive where its positive end is on top.", "each": [{"state": "Ga in an adatom's place", "formula": "GaGe₁₂₂H₁₂", "forms_relaxed_by_dft": 2, "bonded_neighbours_Å": {"Ga134": "Ge6 2.62, Ge4 2.62, Ge2 2.63, Ge16 2.66"}, "loewdin_charges_e": {"Ga134": 0.07, "mean of all atoms": 0.03}, "gap_eV": {"r²SCAN+rVV10": 0.0, "HSE06-D3(BJ)": 0.0}, "dipole_e_Å": -0.34, "positions_Å": "Ge2 9.29 0.10 21.43; Ge4 12.59 2.01 21.43; Ge6 9.30 3.90 21.43; Ge16 10.40 1.98 20.21; Ga134 10.39 2.01 22.87"}, {"state": "Ga in the top atomic layer (a site that bears an adatom)", "formula": "GaGe₁₂₂H₁₂", "forms_relaxed_by_dft": 2, "bonded_neighbours_Å": {"Ga6": "Ge20 2.46, Ge17 2.47, Ge134 2.62, Ge16 2.67"}, "loewdin_charges_e": {"Ga6": 0.01, "mean of all atoms": 0.03}, "gap_eV": {"r²SCAN+rVV10": 0.0, "HSE06-D3(BJ)": 0.0}, "dipole_e_Å": -0.33, "positions_Å": "Ga6 9.30 3.89 21.23; Ge16 10.52 1.77 20.18; Ge17 6.88 3.83 20.77; Ge20 10.56 5.96 20.77; Ge134 10.37 2.04 22.75"}, {"state": "Ga in the top atomic layer (a threefold site)", "formula": "GaGe₁₂₂H₁₂", "forms_relaxed_by_dft": 1, "bonded_neighbours_Å": {"Ga3": "Ge14 2.39, Ge17 2.39, Ge15 2.39"}, "loewdin_charges_e": {"Ga3": 0.15, "mean of all atoms": 0.03}, "moments_muB": {"cell": 1.0, "Ge133": 0.19, "Ge12": 0.11, "Ge35": 0.11}, "gap_eV": {"r²SCAN+rVV10": 0.22, "HSE06-D3(BJ)": 0.43}, "band_edges_from_the_vacuum_eV": {"r²SCAN+rVV10": {"highest_filled": -4.43, "lowest_empty": -4.21}, "HSE06-D3(BJ)": {"highest_filled": -4.45, "lowest_empty": -4.01}}, "dipole_e_Å": -0.19, "positions_Å": "Ga3 5.77 1.99 21.04; Ge14 6.94 -0.07 20.76; Ge15 3.40 1.98 20.76; Ge17 6.95 4.05 20.75"}, {"state": "Ga in the second atomic layer", "formula": "GaGe₁₂₂H₁₂", "forms_relaxed_by_dft": 2, "bonded_neighbours_Å": {"Ga17": "Ge3 2.41, Ge7 2.46, Ge6 2.46, Ge29 2.52"}, "loewdin_charges_e": {"Ga17": -0.1, "mean of all atoms": 0.03}, "moments_muB": {"cell": 1.0, "Ge3": 0.54}, "gap_eV": {"r²SCAN+rVV10": 0.52, "HSE06-D3(BJ)": 0.81}, "band_edges_from_the_vacuum_eV": {"r²SCAN+rVV10": {"highest_filled": -4.74, "lowest_empty": -4.22}, "HSE06-D3(BJ)": {"highest_filled": -4.8, "lowest_empty": -3.99}}, "dipole_e_Å": -0.23, "positions_Å": "Ge3 5.78 2.01 21.54; Ge6 9.33 3.92 21.34; Ge7 5.64 6.04 21.34; Ga17 6.92 4.00 20.84; Ge29 6.93 4.01 18.32"}, {"state": "Ga in the third atomic layer", "formula": "GaGe₁₂₂H₁₂", "forms_relaxed_by_dft": 3, "bonded_neighbours_Å": {"Ga28": "Ge42 2.40, Ge40 2.40, Ge38 2.42, Ge16 2.43"}, "loewdin_charges_e": {"Ga28": -0.09, "mean of all atoms": 0.03}, "gap_eV": {"r²SCAN+rVV10": 0.0, "HSE06-D3(BJ)": 0.0}, "dipole_e_Å": -0.32, "positions_Å": "Ge16 10.40 1.98 20.14; Ga28 10.38 2.01 17.71; Ge38 11.58 -0.06 17.33; Ge40 8.01 2.00 17.33; Ge42 11.59 4.06 17.33"}, {"state": "Ga in the sixth atomic layer", "formula": "GaGe₁₂₂H₁₂", "forms_relaxed_by_dft": 3, "bonded_neighbours_Å": {"Ga66": "Ge78 2.43, Ge52 2.43, Ge54 2.43, Ge55 2.44"}, "loewdin_charges_e": {"Ga66": -0.12, "mean of all atoms": 0.03}, "gap_eV": {"r²SCAN+rVV10": 0.0, "HSE06-D3(BJ)": 0.0}, "dipole_e_Å": -0.2, "positions_Å": "Ge52 8.06 2.02 14.86; Ge54 11.54 4.04 14.86; Ge55 8.09 5.98 14.95; Ga66 9.23 4.01 14.09; Ge78 9.24 4.00 11.66"}]}, "notes_on_the_results": {"doubts": ["In the deep reference the dopant's carrier is spread out, while with the dopant in some shallower sites it's trapped on one other atom. Those values include that trapping, which a hybrid tends to favour."]}, "run_times": ["r²SCAN+rVV10 relaxation in our DFT code, with the learned potential PET-MAD choosing the steps, 13 runs (135 atoms): 611 to 3,626 s each on 32 vCPUs (AMD EPYC, Intel Xeon).", "r²SCAN+rVV10 single point in our DFT code, with a search for lower electronic states, 13 runs (135 atoms): 275 to 1,933 s each on 32 vCPUs (AMD EPYC, AMD EPYC 9755, Intel Xeon).", "rev-vdW-DF2 single point in our DFT code, with a search for lower electronic states, 6 runs (135 atoms): 171 to 420 s each on 32 vCPUs (AMD EPYC, Intel Xeon).", "RPBE single point in our DFT code, with a search for lower electronic states, 6 runs (135 atoms): 237 to 991 s each on 32 vCPUs (AMD EPYC, Intel Xeon).", "HSE06-D3(BJ) single point in our DFT code, with a search for lower electronic states, 4 runs (135 atoms): 46 to 56 s each on one H100.", "HSE06-D3(BJ) single point in our DFT code, with a search for lower electronic states, 2 runs (135 atoms): 1,078 to 1,631 s each on 60 vCPUs (AMD EPYC)."]}